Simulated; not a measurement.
{"formula": "Mg3Al14O24", "space_group": "Cm", "property": "point defect", "of": {"defect": "O vacancy", "site": ["O", "2a", 0.2669, 0, 0.6333]}, "method": {"name": "DD-RSH-CAM supercell at one k-point, with the atoms held where r²SCAN left them after a search in PBEsol, and corrected for its size", "program": "VASP 6.6.1, with our DFT code for the band gap and the permittivities, and pydefect 0.10.1 for the correction", "known_error": "Seven anion vacancies' levels were 0.2 eV from measured ones on average."}, "notes": ["In our tests on nine oxides of Zn, Cd or main-group metals, DD-RSH-CAM's gap was always wider than the measured one, by 0.7 eV on average. So this gap may be too wide, and levels may lie nearer one edge or both than is given.", "The remaining notes are on the crystal's structure and ground state.", "The gap in r²SCAN is typically 20 to 30% too narrow, by our tests."], "caution": "Some of these results are doubtful; see the notes after them.", "structure": {"cell": {"a": 18.573, "b": 5.679, "c": 8.019, "beta": 114.62}, "sites": [["Mg", "2a", 0, 0, 0], ["Mg", "2a", 0.1724, 0, 0.4174], ["Mg", "2a", 0.5067, 0, 0.755], ["Al", "2a", 0.0913, 0, 0.7106], ["Al", "2a", 0.3333, 0, 0.3383], ["Al", "2a", 0.4166, 0, 0.0467], ["Al", "2a", 0.588, 0, 0.2076], ["Al", "2a", 0.668, 0, 0.672], ["Al", "2a", 0.752, 0, 0.3736], ["Al", "2a", 0.8396, 0, 0.0851], ["Al", "2a", 0.9195, 0, 0.5448], ["Al", "4b", 0.004, 0.2481, 0.3804], ["Al", "4b", 0.1732, 0.2453, 0.0374], ["Al", "4b", 0.3337, 0.242, 0.7231], ["O", "2a", 0.0773, 0, 0.462], ["O", "2a", 0.0963, 0, 0.953], ["O", "2a", 0.2467, 0, 0.1356], ["O", "2a", 0.2669, 0, 0.6333], ["O", "2a", 0.4134, 0, 0.8079], ["O", "2a", 0.4235, 0, 0.2989], ["O", "2a", 0.5816, 0, 0.4526], ["O", "2a", 0.5979, 0, 0.9872], ["O", "2a", 0.7517, 0, 0.1263], ["O", "2a", 0.7557, 0, 0.6238], ["O", "2a", 0.9064, 0, 0.7604], ["O", "2a", 0.9242, 0, 0.3048], ["O", "4b", 0.0005, 0.2216, 0.608], ["O", "4b", 0.0052, 0.2798, 0.151], ["O", "4b", 0.1614, 0.2519, 0.7937], ["O", "4b", 0.1711, 0.2807, 0.279], ["O", "4b", 0.3358, 0.2706, 0.4615], ["O", "4b", 0.3471, 0.2528, 0.9654]], "relaxed_in": "r²SCAN", "starting_structure": "a calculated one from the Materials Project"}, "values": {"host_band_gap_eV": 8.58, "stable_charges": [2, 1, 0], "further_charges_may_be_stable": true, "transition_levels": [{"charges": "+2/+1", "above_valence_band_eV": 4.51, "below_conduction_band_eV": 4.07}, {"charges": "+1/0", "above_valence_band_eV": 5.26, "below_conduction_band_eV": 3.32}]}, "ground_state": {"method": "r²SCAN", "program": "our DFT code", "energy_above_hull_meV_per_atom": 21, "magnetic_order": "none"}, "notes_on_the_results": {"notes": ["Charges from +2 to 0 were calculated, in a supercell of 82 atoms whose images lie 9.7 Å apart. There, at one mean-value k-point, away from Γ, VASP relaxed eight defect structures with PBEsol, and then, with r²SCAN, the best at each charge that the defect held. A relaxation stops, often at its first step in the second functional, once it is predicted to gain under 4 meV more in the first or 8 meV in the second, and that gain is counted. One that runs out of steps may have up to 50 meV left. The size correction (after Kumagai and Oba) uses a static permittivity of 8.1 to 8.6 by axis. Of three sites it is on the one that is lowest at a charge of +2, by 1.19 and 1.82 eV in PBEsol. Its other charges were started only there, and on another site its levels may differ. Of the 18 sites that O has, only three were calculated.", "VASP then ran DD-RSH-CAM on three of the defect's structures and on the perfect cell, with the atoms held. Those are the states that were stable in r²SCAN or might become so, and the hybrid hasn't tested any other charge. The valence-band top is the perfect cell's highest level, moved by r²SCAN's step from its k-point to the true top, and the gap of 8.6 eV is DD-RSH-CAM's by our DFT code. DD-RSH-CAM's share of exact exchange falls from 100% at short range to 34% at long range, which is the inverse of the crystal's electronic permittivity, and is half way between at 0.3 Å.", "As the Fermi level rises through the gap, the defect's charge goes from +2 to +1, then 0. (+2/+1) lies 4.51 eV above the valence-band top and 4.07 eV below the conduction-band bottom. (+1/0) lies 5.26 eV above the valence-band top and 3.32 eV below the conduction-band bottom. No negative state was found to be stable in the gap.", "Counting from the valence-band top, the study from r²SCAN's energies, in HSE06's gap of 6.4 eV, has (+2/+1) at 2.89 eV; (+1/0) at 3.81 eV. That puts (+2/+1) 3.54 eV and (+1/0) 2.63 eV below HSE06's conduction-band bottom.", "At a charge of +2, its 2 nearest Al (at first 1.79 Å away) move about 0.25 Å outwards, and its nearest Mg (at first 1.88 Å away) moves about 0.35 Å outwards. At a charge of +1, with one unpaired electron and 66% of the atoms' spin on one Mg, three O and two Al, its 2 nearest Al (at first 1.79 Å away) move about 0.1 Å outwards, and its nearest Mg (at first 1.88 Å away) moves about 0.05 Å inwards. At a charge of 0, its 2 nearest Al (at first 1.79 Å away) move about 0.05 Å inwards, and its nearest Mg (at first 1.88 Å away) moves about 0.25 Å inwards.", "No run was made at a negative charge, since the search stops where PBEsol shows no level of the defect's own for more electrons, so such a state isn't ruled out."]}, "run_times": {"this_property": ["Our DFT code, r²SCAN DFPT permittivity and Born charges with their ground state (41 atoms, 24 k-points, further k-points of its own for the field's response): 80 s on 4 vCPUs (Intel Xeon 6975P-C).", "Our DFT code, RPA@r²SCAN dielectric matrix at one q-point with its ground state (41 atoms, 3 k-points, 1,604 empty bands, 150 eV screening cutoff): 74 s on 16 vCPUs (AMD EPYC).", "Our DFT code, DD-RSH-CAM single point (41 atoms, 16 k-points): 69 s on 16 vCPUs (AMD EPYC).", "Our DFT code, r²SCAN single point (41 atoms, 24 k-points): 41 s on 4 vCPUs (Intel Xeon).", "Our DFT code, HSE06 single point (41 atoms, 16 k-points): 83 s on 16 vCPUs (AMD EPYC).", "Our DFT code, r²SCAN single point with band energies (41 atoms, 48 k-points, bands at 4 k-points): 14 s on 16 vCPUs (AMD EPYC).", "Our DFT code, r²SCAN DFPT Γ-point phonons, permittivity and Born charges with their ground state (41 atoms, 24 k-points, further k-points of its own for the field's response): 1.9 min on 16 vCPUs (AMD EPYC).", "pydefect, finite-size charge corrections, 10 runs: 2 to 3 s each on 4 vCPUs, summing to 22 s.", "Its runs, timed or not, include those on the perfect crystal, and the semilocal search for the defect's structures."]}}